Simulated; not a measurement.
{"property": "how strain changes a point defect's energies", "host": "rock-salt TiN", "formula": "TiN", "defect": "Sn on a site of Ti", "symbol": "Sn_Ti", "method": "Plane-wave PAW DFT, in a supercell of 128 sites with 6×6×6 k-points, Methfessel–Paxton smearing of 0.2 eV and the defect's own symmetry, at 0 K and without vibrations, dispersion or spin–orbit coupling. It started on that site and was rattled and relaxed, and no other site was searched. PBEsol relaxed the atoms to 0.005 eV/Å without strain, and to 0.01 at each strain of the series. r²SCAN and RPBE each moved the atoms again, without strain. Each method has its own lattice and elastic constants, and its cutoff's middle is 510 eV in PBEsol, 570 eV in r²SCAN and 510 eV in RPBE. Each relaxed cell was searched for lower electronic states of that symmetry. A strained one starts from the unstrained structure and magnetic order, so another form may come lower under strain. Dipoles come from the stress less the perfect supercell's, averaged over the defect's own symmetry.", "known_error": "On about 4×4×4 k-points the main method (PBEsol, or RPBE in Fe, Co and Ni) missed 63 measured volumes of solutes and vacancies in elemental metals by just over 25% of their mean size on average, with every clear sign right, which narrowly fails a mark that was set beforehand. It was worst in iron and for both vacancies that were checked, whose contractions came out about twice the measured ones. No compound was checked. The series' departures from straight lines depend on the k-mesh, and are unsure.", "definitions": "Strain and stress are positive in tension. The conventional cell's a lies along x and its b in the plane of x and y, and tensors are listed as xx, yy, zz, yz, xz and xy. The elastic dipole is minus the formation energy's slope in the strain, with the atoms' chemical potentials fixed. The relaxation volume is that energy's slope in the pressure, where 1 Å³ is 6.24 meV/GPa. It's the crystal's change of volume at a fixed number of sites. An atom's listed neighbours are only its nearest, and may leave out bonds that are over about a tenth longer. Under biaxial strain the crystal is a film on the named plane with a free face, and under uniaxial stress a bar along the named direction with free sides, both by linear elasticity.", "notes": [], "host_crystal": {"space_group": "Fm-3m", "a_b_c_Å": {"PBEsol": [4.204, 4.204, 4.204], "r²SCAN": [4.232, 4.232, 4.232], "RPBE": [4.274, 4.274, 4.274]}, "volume_per_atom_Å3": {"PBEsol": 9.29, "r²SCAN": 9.47, "RPBE": 9.76}, "bulk_modulus_GPa": {"PBEsol": 301, "r²SCAN": 296, "RPBE": 262}, "elastic_constants_in_PBEsol_GPa": {"C11": 644, "C12": 129, "C44": 173}}, "structure_in_PBEsol": {"point_group_within_0.04_Å": "m-3m", "in_words": "One Sn has 6 N at 2.13 Å, and lies on a site of Ti, which in the perfect crystal has 6 neighbours at a mean 2.10 Å.", "nearest_atoms_Å": ["Sn 0.00 0.00 0.00", "N 2.13 0.00 0.00", "N 0.00 0.00 -2.13", "N 0.00 0.00 2.13", "N 0.00 -2.13 0.00", "N 0.00 2.13 0.00", "N -2.13 0.00 0.00"]}, "Bader_charges_and_volumes_in_PBEsol": "Sn +2.04 e and 10.0 Å³; the perfect host's N -1.73 e and 10.8 Å³; the perfect host's Ti +1.73 e and 7.8 Å³", "elastic_dipole_eV": {"PBEsol": [13.1, 13.1, 13.1, 0.0, 0.0, 0.0], "r²SCAN": [12.5, 12.5, 12.5, 0.0, 0.0, 0.0], "RPBE": [12.6, 12.6, 12.6, 0.0, 0.0, 0.0]}, "relaxation_volume_Å3": {"PBEsol": 7.0, "r²SCAN": 6.8, "RPBE": 7.7}, "slopes_of_the_formation_energy": {"meV_per_%_of_biaxial_strain": {"(0 0 1)": {"PBEsol": -210, "r²SCAN": -196, "RPBE": -195}}, "meV_per_%_of_strain_under_uniaxial_stress": {"[1 0 0]": {"PBEsol": -87, "r²SCAN": -80, "RPBE": -79}}}, "agreement_of_the_methods": "Each of the defect's volumes and slopes has 3 methods. Of the 3 that aren't close to zero, they agree on every sign, and their range is a median 9% of the largest size.", "series_in_PBEsol": {"hydrostatic_pressure": {"volume_change_%": [-1.5, 0.0, 1.5], "pressure_GPa": [4.67, 0.0, -4.36], "defect": {"change_in_formation_energy_meV": [199, 0, -195], "mean_distance_from_Sn_to_its_6_nearest_N_Å": [2.122, 2.132, 2.143]}}, "biaxial_strain_on_(0 0 1)": {"strain_%": [-2.0, -1.0, 0.0, 1.0, 2.0], "stress_GPa": [-16.43, -7.69, 0.0, 6.76, 12.67], "volume_change_per_unit_strain": 1.6, "defect": {"change_in_formation_energy_meV": [421, 210, 0, -210, -420], "mean_distance_from_Sn_to_its_6_nearest_N_Å": [2.11, 2.121, 2.132, 2.144, 2.156]}}, "uniaxial_stress_along_[1 0 0]": {"strain_%": [-1.0, 0.0, 1.0], "stress_GPa": [-6.35, 0.0, 5.67], "volume_change_per_unit_strain": 0.67, "defect": {"change_in_formation_energy_meV": [87, 0, -88], "mean_distance_from_Sn_to_its_6_nearest_N_Å": [2.127, 2.132, 2.137]}}}, "run_times": ["PBEsol relaxation, in the DFT code (128 atoms): 57 s on 32 vCPUs (AMD EPYC 9755).", "PBEsol relaxation and search for lower states of the perfect supercell, in the DFT code (128 atoms): 64 s on 32 vCPUs (AMD EPYC).", "PBEsol relaxation and search for lower states, in the DFT code (128 atoms): 322 s on 32 vCPUs (AMD EPYC 9755).", "PBEsol relaxations and searches for lower states under strain of the perfect supercell, in the DFT code, 3 runs (128 atoms): 137 to 483 s each on 32 vCPUs (AMD EPYC).", "PBEsol relaxations and searches for lower states under strain, in the DFT code, 3 runs (128 atoms): 493 to 1,567 s each on 32 vCPUs (AMD EPYC, Intel Xeon).", "r²SCAN relaxation and search for lower states of the perfect supercell, in the DFT code (128 atoms): 95 s on 32 vCPUs (AMD EPYC).", "r²SCAN relaxation and search for lower states, in the DFT code (128 atoms): 358 s on 32 vCPUs (Intel Xeon).", "RPBE relaxation and search for lower states of the perfect supercell, in the DFT code (128 atoms): 60 s on 32 vCPUs (AMD EPYC).", "RPBE relaxation and search for lower states, in the DFT code (128 atoms): 251 s on 32 vCPUs (Intel Xeon)."]}